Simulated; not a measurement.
{"formula": "Sc6PdCu5", "space_group": "Cmmm", "property": "Bader charges", "method": {"name": "r²SCAN, with Bader's analysis of the density", "program": "our DFT code", "known_error": "In our tests on over 100 crystals, our DFT code's and VASP's mean charges of an element differed by 0.01 e in the median, and by about 0.3 e at most, in perchlorates, where our DFT code's match a calculation with all the electrons."}, "notes": ["Sites are numbered by element in the order of the structure's list, and are given only where an element's atoms differ by 0.05 e or more.", "A Bader charge is not an oxidation state: in a salt it's usually smaller, and in an alloy it also counts how the atoms share the space.", "Our own script averages the atoms' charges, and gives any maximum of the density on a bond between two like atoms of a non-metal or metalloid to those atoms.", "Electrons between the atoms, as in an electride, count as an atom's unless the density has a maximum there."], "values": {"mean_charges_e": {"Sc": 1.51, "Pd": -1.85, "Cu": -1.44}, "charges_of_unlike_sites_e": {"Cu1": -1.39, "Cu2": -1.39, "Cu3": -1.52}, "mean_basin_volumes_Å3": {"Sc": 11.5, "Pd": 26.2, "Cu": 22.1}}, "structure": {"cell": {"a": 4.58, "b": 13.76, "c": 6.517}, "sites": [["Sc", "4k", 0, 0, 0.2523], ["Sc", "8n", 0, 0.332, 0.2517], ["Pd", "2b", 0.5, 0, 0], ["Cu", "2c", 0.5, 0, 0.5], ["Cu", "4i", 0, 0.1672, 0], ["Cu", "4j", 0, 0.1642, 0.5]], "relaxed_in": "r²SCAN", "starting_structure": "a calculated one from the Alexandria database"}, "ground_state": {"method": "r²SCAN", "program": "our DFT code", "energy_above_hull_meV_per_atom": 0, "magnetic_order": "none"}, "run_times": {"this_property": ["Our DFT code, r²SCAN single point with Bader charges (12 atoms, 432 k-points): 80 s on 4 vCPUs (Intel Xeon)."]}}